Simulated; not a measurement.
{"formula": "Y2ZnO4", "space_group": "C2/m", "property": "point defect", "of": {"defect": "interstitial O"}, "method": {"name": "r²SCAN supercell at one k-point, searched from several starting structures in PBEsol, relaxed in VASP, given its energies by single points in our DFT code, corrected for its size, and set against HSE06's band edges", "program": "VASP 6.6.1 for the supercells' structures, with our DFT code for their energies, our DFT code for the band edges and the permittivity, and pydefect 0.10.1 for the correction", "known_error": "This sort of defect wasn't checked systematically, but donors' levels deeper than 0.1 eV were 0.4 eV from measured ones on average, and anion vacancies' 0.6 eV, and localised holes were up to 0.8 eV too deep; formation energies were 0.5 eV off for Schottky and Frenkel pairs, nearly all in halides, and a like calculation of neutral oxygen vacancies was 0.8 eV off. All those tests but the oxygen vacancies' had VASP's energies for the supercells, and not our DFT code's. The cells weren't relaxed again in our DFT code, which would usually change the energies only slightly. A capture's relaxation and emission peak are more sensitive to that."}, "notes": ["Charges from +2 to −2 were calculated, in a supercell of 70 atoms whose images lie 9.7 Å apart. There, at one mean-value k-point, away from Γ, VASP relaxed 16 defect structures with PBEsol, and then, with r²SCAN, the best at each charge that the defect held. A relaxation stops, often at its first step in the second functional, once it is predicted to gain under 4 meV more in the first or 8 meV in the second, and that gain is counted. One that runs out of steps may have up to 50 meV left. The size correction (after Kumagai and Oba) uses a static permittivity of 11 to 25 by axis.", "The remaining notes are on the crystal's structure and ground state.", "The gap in r²SCAN is typically 20 to 30% too narrow, by our tests."], "caution": "Some of these results are doubtful; see the notes after them.", "values": {"host_band_gap_eV": 4.63, "stable_charges": [2, 0, -1, -2], "transition_levels": [{"charges": "+2/0", "above_valence_band_eV": 0.5, "below_conduction_band_eV": 4.13}, {"charges": "0/-1", "above_valence_band_eV": null, "below_conduction_band_eV": null}, {"charges": "-1/-2", "above_valence_band_eV": 1.51, "below_conduction_band_eV": 3.12, "kind": "hole localised at the defect"}], "formation_energy_with_fermi_level_at_valence_band_top_eV": {"+2": 1.04, "+1": 2.22, "0": 2.03, "-1": 2.88, "-2": 4.4}, "formation_energy_with_fermi_level_in_mid_gap_eV": -0.23, "growth_for_these_energies": {"favours_the_defect": "most", "chemical_potentials_from_elements_at_0_K_eV": {"O": -1.1}, "in_equilibrium_with": ["the phases into which the crystal would decompose, in its place", "O₂ gas at 1000 K and 1 bar"]}, "opposite_growth": {"chemical_potentials_from_elements_at_0_K_eV": {"O": -3.27}, "in_equilibrium_with": ["the phases into which the crystal would decompose, in its place", "elemental Zn", "solid ZnO from the Materials Project"], "adds_to_formation_energy_eV": 2.17}, "unpaired_electrons": {"+2": 0, "0": 0, "-1": 1, "-2": 0}, "capture_of_a_carrier": {"charge_before": -1, "captures": "electron", "zero_phonon_line_eV": 3.11, "relaxation_energy_eV": 1.28, "mean_phonon_energy_meV": 44, "huang_rhys_factor": 29.2, "classical_barrier_to_nonradiative_capture_eV": 0.66, "emission_peak_if_radiative_eV": 1.84, "emission_width_at_300_K_eV": 0.67}}, "structure": {"cell": {"a": 13.357, "b": 3.541, "c": 9.724, "beta": 121.08}, "sites": [["Y", "4i", 0.1132, 0, 0.4517], ["Y", "4i", 0.3433, 0, 0.1874], ["Zn", "4i", 0.349, 0, 0.7898], ["O", "4i", 0.0809, 0, 0.6544], ["O", "4i", 0.2548, 0, 0.3677], ["O", "4i", 0.298, 0, 0.9326], ["O", "4i", 0.4546, 0, 0.7211]], "relaxed_in": "r²SCAN", "starting_structure": "a guess, made by putting other elements into another crystal's structure, and relaxing or resizing it with learned potentials"}, "ground_state": {"method": "r²SCAN", "program": "our DFT code", "energy_above_hull_meV_per_atom": 63, "magnetic_order": "none"}, "notes_on_the_results": {"notes": ["Aligned by the mean electrostatic potential, HSE06's valence-band top lies 0.76 eV below r²SCAN's, and its conduction-band bottom 0.33 eV above r²SCAN's, whose gap is 3.53 eV with the supercell's settings. Unless it is said below, a deep level stays put while those edges move, so its depth changes by that edge's shift.", "The formation energies and levels are from single points in our DFT code with r²SCAN, at the same k-point, on the structures that VASP relaxed: the perfect cell's and the defect's at charges of +2, +1, 0, −1 and −2, and also as the trapped hole distorts it. The elements' energies are our DFT code's too, as the chemical potentials are. The structures, the spins, the orbitals that decide which states count and the relaxation that follows a capture are VASP's. So are r²SCAN's own gap and band edges above, and the energy by which the perfect crystal traps a carrier, which therefore compares only roughly with the energies here.", "The level (+2/0) takes more than one electron at once (negative U), and there the charge +1 lies 0.68 eV higher. The level (0/−1) isn't settled, since if the localised hole comes out too deep, it comes out too near the valence band. The crossing (0/−2) doesn't depend on that, and lies 1.18 eV above the valence-band top. At the level (−1/−2) the hole is localised on a single O (one with 4 Zn neighbours). Its energy is taken from the orbital that it empties, in the distorted cell with that orbital filled, since r²SCAN would spread it out, and moves with the valence-band top from r²SCAN to HSE06.", "At a charge of −2, it has 4 Zn at 2.02 Å. At a charge of 0, it has 1 O at 1.56 Å, and one O atom has moved 0.9 Å away from it. At a charge of +2, it has 2 O at 1.49 Å. At a charge of −1 the defect has the localised hole. 86% of its orbital is on one O. The O's 4 bonds to Zn, of 2.02 Å, lengthen by between 0.14 and 0.20 Å.", "These energies put the crystal 63 meV per atom above its competing phases of other formulas, so it is taken as level with them, which narrows the chemical potentials' range or fixes them. From its element at 0 K, whatever else that would form, it costs 1.10 eV less.", "At a charge of −1 the defect can capture an electron from the conduction-band bottom, which frees 3.11 eV. The atoms then move, by 3.2 amu^½ Å in mass-weighted distance, and give 1.28 eV to phonons, so the emission peaks at 1.84 eV. Of that relaxation, 0.44 eV is the correction for the cell's size, mostly for the ions' polarisation beyond it. The motion and its forces are only those within the cell. By the forces that set off that motion, the phonons' mean energy is 44 meV, and so the Huang–Rhys factor is 29. That makes the band 0.56 eV wide at half its height in the cold, and 0.67 eV at 300 K. The two states' parabolas cross 0.66 eV up, which is the classical barrier to capture without light. Any error in HSE06's gap passes into these energies. Stiff modes rule the phonons' mean energy, so the Huang–Rhys factor is a lower bound. The electron is taken from its band's edge, though by this method it first traps itself in this crystal, by 0.98 eV, which would lower the zero-phonon line by as much. In our tests in GaN, this method's emission peaks were 0.15 to 0.9 eV too low.", "By this method a hole also traps itself in the perfect crystal, by 0.57 eV, so no more than the rest of its depth binds it to the defect.", "These numbers aren't settled, and are only for information. Counted from the valence-band top, the runs put the level (0/−1) at 0.85 eV.", "O₂ is taken as no richer than at 1000 K and 1 bar, and all else is at 0 K. With the Fermi level less than 2.43 eV below the conduction-band bottom its energy is below zero, so it would form until it had pushed the Fermi level back. No growth is in equilibrium with so unstable a crystal. Its own atoms' chemical potentials are on average 0.06 eV higher than those that are used, and one element's may be many times that, which would shift the formation energies, but not the levels.", "The level (+2/0) lies inside r²SCAN's own valence band, and would leave the gap if it moved with that edge to HSE06's. By this method, the last hole at a charge of +2 is bound hardly more deeply, if at all, than one that traps itself in the perfect crystal, which gains 0.57 eV with its self-interaction avoided. So it may belong or pass to the host, and that charge may not be stable. Only its likeliest places were calculated, so a lower one may have been missed. Only the nearest neighbours are listed, so longer bonds may be left out. HSE06 often makes so wide a gap too narrow, by a few tenths of an eV or, in the widest, by over 2 eV, so levels may lie further from one edge or both than is given, and one just inside the true gap may be missed. The edges' error also passes into the formation energies of charged states, and of those with a shallow or localised carrier."]}, "run_times": {"this_property": ["Our DFT code, r²SCAN single point (14 atoms, 54 k-points): 9 s on 4 vCPUs (Intel Xeon).", "Our DFT code, HSE06 single point with band energies (14 atoms, 36 k-points, bands at 2 k-points): 43 s on 16 vCPUs (Intel Xeon).", "Our DFT code, r²SCAN single point with band energies (14 atoms, 108 k-points, bands at 4 k-points): 16 s on 4 vCPUs (Intel Xeon).", "Our DFT code, r²SCAN DFPT Γ-point phonons, permittivity and Born charges with their ground state (14 atoms, 54 k-points, further k-points of its own for the field's response): 34 s on 16 vCPUs (AMD EPYC).", "pydefect, finite-size charge corrections, 23 runs: 2 to 8 s each on 4 vCPUs, summing to 76 s.", "Our DFT code, r²SCAN single point, 7 runs (1 k-point): from 17 s (71 atoms, charged cell) to 85 s (71 atoms, spin-polarised, charged cell) on 4 vCPUs (Intel Xeon), summing to 5.4 min.", "Our DFT code, r²SCAN single point with band energies (14 atoms, 108 k-points, bands at 15 k-points): 12 s on 4 vCPUs (Intel Xeon).", "Its runs, timed or not, include those on the perfect crystal, and any on an element, but not those behind its hull of competing phases."]}}